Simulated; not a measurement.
{"formula": "Hf7ZrO16", "space_group": "P1", "property": "point defect", "of": {"defect": "Zr on Hf's site", "site": ["Hf", "1a", 0.0167, 0.0165, 0.4999]}, "method": {"name": "HSE06 supercell at one k-point, with the atoms held where r²SCAN left them after a search in PBEsol, and corrected for its size", "program": "VASP 6.6.1, with our DFT code for the band gap and the permittivities, and pydefect 0.10.1 for the correction", "known_error": "This sort of defect wasn't checked systematically, but donors' levels deeper than 0.1 eV were 0.3 eV from measured ones on average, and anion vacancies' 0.5 eV."}, "notes": ["Where Zr has a partly filled d or f shell, its levels are less sure, since its structures and spins are r²SCAN's, and a hybrid too can misplace such a shell.", "An electron that might trap itself beside it wasn't sought. This Zr has no valence electron left to give once the defect's charge is 0, so at +2 the further holes are on the host's atoms, some of which may have formed a new bond. Only the nearest neighbours are listed, so longer bonds may be left out.", "The remaining notes are on the crystal's structure and ground state.", "The gap in r²SCAN is typically 20 to 30% too narrow, by our tests."], "caution": "Some of these results are doubtful; see the notes after them.", "structure": {"cell": {"a": 7.137, "b": 7.146, "c": 7.276, "alpha": 119.25, "beta": 119.16, "gamma": 90.33}, "sites": [["Hf", "1a", 0, 0, 0], ["Hf", "1a", 0.0167, 0.0165, 0.4999], ["Hf", "1a", 0.0326, 0.5323, 0.5653], ["Hf", "1a", 0.0493, 0.5493, 0.065], ["Hf", "1a", 0.4997, 0.4991, 0.0001], ["Hf", "1a", 0.5324, 0.0313, 0.5646], ["Hf", "1a", 0.5497, 0.0486, 0.0646], ["Zr", "1a", 0.5174, 0.5161, 0.5013], ["O", "1a", 0.0004, 0.8604, 0.6645], ["O", "1a", 0.1216, 0.3709, 0.7642], ["O", "1a", 0.1782, 0.928, 0.3012], ["O", "1a", 0.1861, 0.5481, 0.398], ["O", "1a", 0.3207, 0.1787, 0.1639], ["O", "1a", 0.3693, 0.7268, 0.8975], ["O", "1a", 0.389, 0.1384, 0.8005], ["O", "1a", 0.4096, 0.6602, 0.2634], ["O", "1a", 0.5011, 0.359, 0.6654], ["O", "1a", 0.6224, 0.8726, 0.7653], ["O", "1a", 0.6784, 0.4272, 0.2992], ["O", "1a", 0.6877, 0.0481, 0.3991], ["O", "1a", 0.8202, 0.6811, 0.1643], ["O", "1a", 0.8688, 0.2279, 0.8988], ["O", "1a", 0.8918, 0.6402, 0.802], ["O", "1a", 0.9104, 0.1598, 0.2646]], "relaxed_in": "r²SCAN", "starting_structure": "an ordered model of a disordered alloy, made by putting other elements into a structure from the Materials Project or the Crystallography Open Database and relaxing it with the learned potential PET-OMat"}, "values": {"host_band_gap_eV": 5.91, "stable_charges": null, "transition_levels": [{"charges": "+2/0", "above_valence_band_eV": null, "below_conduction_band_eV": null}]}, "ground_state": {"method": "r²SCAN", "program": "our DFT code", "energy_above_hull_meV_per_atom": 20, "magnetic_order": "none"}, "notes_on_the_results": {"notes": ["Charges from +2 to −2 were calculated, in a supercell of 96 atoms whose images lie 10.1 Å apart. There, at one mean-value k-point, away from Γ, VASP relaxed 17 defect structures with PBEsol, and then, with r²SCAN, the best at each charge that the defect held. A relaxation stops, often at its first step in the second functional, once it is predicted to gain under 4 meV more in the first or 8 meV in the second, and that gain is counted. One that runs out of steps may have up to 50 meV left. The size correction (after Kumagai and Oba) uses a static permittivity of 20 to 24 by axis. Of three sites it is on the one that is lowest at a charge of 0, by 0.00 and 0.00 eV in PBEsol. Its other charges were started only there, and on another site its levels may differ. Of the seven sites that Hf has, only three were calculated.", "VASP then ran HSE06 on three of the defect's structures and on the perfect cell, with the atoms held. Those are the states that were stable in r²SCAN or might become so, and the hybrid hasn't tested any other charge. The valence-band top is the perfect cell's highest level, moved by r²SCAN's step from its k-point to the true top, and the gap of 5.9 eV is HSE06's by our DFT code. These values leave out spin–orbit coupling, which narrows the ground state's gap by 0.04 eV.", "The study in r²SCAN has these doubts. A hole traps itself beside it by 0.55 eV, and in the perfect crystal by 0.54 eV, so the defect hardly binds it, and the energy and levels at a charge of +1 aren't counted. Whether a charge more positive than 0 is stable isn't known, since that turns on an energy that this method can't give. The hybrid ran only on its structures, so a level beside a charge of +1 isn't settled here either.", "As the Fermi level rises through the gap, the defect's charge seems to go from +2 to 0. (+2/0) isn't settled, and came out 0.59 eV above the valence-band top and 5.31 eV below the conduction-band bottom. It takes more than one electron at once (negative U), and there the charge +1 lies 0.27 eV higher. No negative state was found to be stable in the gap.", "Counting from the valence-band top, the study from r²SCAN's energies, in the same gap, has (+2/+1) unsettled at 0.38 eV; (+1/0) at 0.55 eV. That study's energy at a charge of +1 isn't plain r²SCAN's, whose self-interaction tends to spread a carrier. The trapped hole's energy is taken from its orbital, as calculated in the same structure without that carrier. Not all of that study's levels are settled.", "At a charge of 0, it has 7 O at 2.04 to 2.28 Å, where Hf had 7 O at 2.03 to 2.25 Å. At a charge of +2, it has 7 O at 2.00 to 2.30 Å, where Hf had 7 O at 2.03 to 2.25 Å, and lies 0.3 Å off the site, and one O atom has moved 0.9 Å off its site.", "At a charge of +2, HSE06 leaves a force of 1.2 eV/Å, net of any in the perfect cell, on an atom, so that state might gain up to some tenths of an eV by relaxing. With self-interaction taken out, the study in r²SCAN traps a hole 0.55 eV from the valence-band top, at a charge of +1. Methods can differ by half an eV or more on such a carrier, even on one structure.", "HSE06 often makes so wide a gap too narrow, by a few tenths of an eV or, in the widest, by over 2 eV, so levels may lie further from one edge or both than is given, and one just inside the true gap may be missed."]}, "run_times": {"this_property": ["Our DFT code, r²SCAN single point (24 atoms, 48 k-points): 9 s on 16 vCPUs (AMD EPYC).", "Our DFT code, HSE06 single point with band energies (24 atoms, 3×3×3 k-mesh, bands at 3 k-points): 2.9 min on 16 vCPUs (AMD EPYC).", "Our DFT code, r²SCAN single point with band energies (24 atoms, 4×4×4 k-mesh, bands at 4 k-points): 17 s on 16 vCPUs (AMD EPYC).", "Our DFT code, r²SCAN DFPT Γ-point phonons, permittivity and Born charges with their ground state (24 atoms, 48 k-points, 48-point k-mesh for the density and further k-points of its own for the field's response): 2.4 min on 16 vCPUs (AMD EPYC).", "pydefect, finite-size charge corrections, 21 runs: 2 to 4 s each on 4 vCPUs, summing to 50 s.", "Its runs, timed or not, include those on the perfect crystal, and the semilocal search for the defect's structures."]}}